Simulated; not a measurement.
{"formula": "MgAu5Ga", "space_group": "P4/mmm", "property": "plasma frequency and Fermi velocity", "method": {"name": "r²SCAN", "program": "The DFT code and BoltzTraP2 26.3.1", "known_error": "In our tests on 28 metals, its plasma frequencies missed the measured ones by 13% in the median and were mostly too high, most of all in the magnets Fe and FeSn, at 1.7 and 2.6 times the measured."}, "notes": ["BoltzTraP2 interpolated the bands from 999 irreducible k-points. The sums over the Fermi surface are at 300 K, without spin–orbit coupling. The plasma frequency is Drude's, unscreened. All electrons are taken to have one mean free path λ, which isn't calculated. Correlations that make electrons heavier are left out."], "caution": "The crystal's structure or ground state is in some doubt; see the notes after the results.", "structure": {"cell": {"a": 4.182, "c": 7.216}, "sites": [["Mg", "1a", 0, 0, 0], ["Au", "1c", 0.5, 0.5, 0], ["Au", "4i", 0, 0.5, 0.2806], ["Ga", "1b", 0, 0, 0.5]], "relaxed_in": "r²SCAN", "starting_structure": "a calculated one from the Alexandria database"}, "values": {"plasma_frequency_eV": 7.81, "rms_fermi_velocity_1e5_m_per_s": 11.5, "resistivity_times_mean_free_path_1e-16_ohm_m2": 9.53, "lowest_plasma_frequency_eV": 7.22, "highest_plasma_frequency_eV": 8.1, "resistivity_times_mean_free_path_along_best_axis_1e-16_ohm_m2": 8.86, "resistivity_times_mean_free_path_along_worst_axis_1e-16_ohm_m2": 11.2}, "ground_state": {"method": "r²SCAN", "program": "dft", "energy_above_hull_meV_per_atom": 61, "magnetic_order": "none"}, "notes_on_the_results": {"notes": ["The plasma frequency is 8.10 eV in the ab plane and 7.22 along c, with a root mean square of 7.81. On their own k-mesh, these sums have 0.32 states per eV and atom at the Fermi level.", "The resistivity times λ is 8.86 × 10⁻¹⁶ Ω m² in the ab plane and 11.2 along c, with a harmonic mean of 9.53.", "The remaining notes are on the crystal's structure and ground state.", "Another structure of this formula, one from Alexandria in space group P4/mmm too but with its atoms arranged differently, lies 39 meV per atom below the crystal."]}, "run_times": {"this_property": ["r²SCAN single point with band energies, 2 runs (7 atoms, 384 k-points): 15 s (bands at 72 k-points) and 16 s (bands at 160 k-points) on 4 vCPUs (Intel Xeon).", "r²SCAN single point with band energies, 5 runs (7 atoms, 384 k-points): from 8 s (bands at 320 k-points) to 18 s (bands at 999 k-points) on 16 vCPUs (Intel Xeon), summing to 63 s.", "BoltzTraP2, band interpolation and Boltzmann transport, 4 runs (7 atoms, 5 bands): from 7 s (72 irreducible k-points) to 18 s (999 irreducible k-points) on 4 vCPUs (AMD EPYC), summing to 46 s.", "Together these used 22 vCPU-minutes."]}}